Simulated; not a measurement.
{"formula": "Sr3VO6", "space_group": "Cmc2_1", "property": "barrier to an ion's migration", "of": {"ion": "Sr", "charge": 2, "mechanism": "interstitial", "path": "the easiest"}, "method": {"name": "a search for hops in the learned potential PET-OMat, which gave no path to be calculated in r²SCAN", "program": "UPET 0.3.1 and ASE 3.30", "known_error": "For insulators' own interstitials we have compared only four barriers with measurements, and plain r²SCAN was 0.2 to 0.4 eV too low for F in three fluorites, and 0.06 for Ag in AgBr; none of those tests was on a magnet."}, "notes": ["Within one search, any second potential only recalculates the energies, with no atom moved, and its figures aren't given here.", "The remaining notes are on the crystal's structure and ground state.", "Where the moments lie on non-metals, the gap in r²SCAN can be far narrower than a hybrid functional's.", "r²SCAN can choose the wrong magnetic order, or give one to a crystal that really has none."], "caution": "The crystal's structure or ground state is in some doubt; see the notes after the results.", "structure": {"cell": {"a": 9.893, "b": 12.388, "c": 5.439}, "sites": [["Sr", "4a", 0, 0.1039, 0], ["Sr", "8b", 0.1938, 0.3912, 0.0339], ["V", "4a", 0, 0.3047, 0.5765], ["O", "4a", 0, 0.2939, 0.2601], ["O", "4a", 0, 0.4353, 0.6798], ["O", "8b", 0.1382, 0.2445, 0.7071], ["O", "8b", 0.1626, 0.0091, 0.2682]], "relaxed_in": "r²SCAN", "starting_structure": "a calculated one from the Alexandria database"}, "values": {"barrier_eV": null}, "ground_state": {"method": "r²SCAN", "program": "dft", "energy_above_hull_meV_per_atom": 79, "magnetic_order": "antiferromagnetic"}, "notes_on_the_results": {"notes": ["No barrier is given, since in the learned potential PET-OMat the atoms round the interstitial rearrange too far for it to be followed from site to site, which can be a sign that the crystal itself is unstable. That rests on structures that the potential relaxed and DFT didn't.", "The remaining notes are on the crystal's structure and ground state.", "In its magnetic order, a distortion strains the crystal by up to 0.4% and shifts atoms by up to 0.08 Å, which is averaged out in the structure that is given."]}, "run_times": {"this_property": ["The learned potential PET-OMat, relaxations and nudged elastic bands for an interstitial's hops, unfinished (81 atoms): 1.8 min on 16 vCPUs (AMD EPYC)."]}}